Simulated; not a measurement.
{"formula": "C10H26Co3N4O20P4", "space_group": "P-1", "property": "relaxed structure and formation energy", "method": {"name": "r²SCAN+U+rVV10 (U = 2.3 eV on Co)", "program": "dft", "known_error": "On molecular and organic crystals with hydrogen in our tests, none with a Hubbard U, it put 14 formation energies 0.1 eV per atom below their measured enthalpies, and made volumes 5% too small, on average. Its competing phases and elements may have used any of our builds. Put on one zero, their energies agreed within 0.13 meV per atom in nine of ten, but about one magnetic run in fifty ended in another state."}, "notes": ["The hull is built from a list of measured and predicted phases of these elements, in the same method. Most of those were relaxed by a learned potential and then loosely by DFT, which in a few left the potential's cell as it was.", "The energies of the metals with a U, and of O₂, F₂ and Cl₂, each have a shift that is fitted to measured formation enthalpies.", "The formation energy leaves out zero-point energy, which matters with so much hydrogen.", "An organic compound can lie far above the hull and still keep, since its bonds change only over high barriers.", "The groups are judged by their atoms' distances, and leave out bonds to metals.", "A label such as N1 counts that element's sites, in the structure's order.", "Our list of phases has no other structure of this formula, so none was compared.", "In our tests on oxides, the gap in r²SCAN with a U missed measured ones by 0.5 eV on average, and was about as often too wide as too narrow.", "r²SCAN+U+rVV10 can choose the wrong magnetic order, or give one to a crystal that really has none."], "caution": "Some of these results are doubtful; see the notes after them.", "values": {"formation_energy_eV_per_atom": -0.948, "energy_above_hull_meV_per_atom": 175, "band_gap_eV": 3.68, "gap_is_direct": true, "least_direct_gap_eV": 3.68, "density_g_per_cm3": 2.36, "volume_Å3_per_atom": 8.65, "magnetic_order": "ferrimagnetic", "kind_of_order_is_decided_in_this_method": false, "net_moment_μB_per_formula_unit": 3.0, "covalent_groups_of_non_metals_per_formula_unit": {"C5H7N2O7P2": 2, "H2O": 6}, "dimensions_of_bonding": 3, "is_polar": false, "nearest_neighbours_Å": {"H–O": 0.96, "H–C": 1.07, "N–C": 1.33, "C–O": 1.43, "P–O": 1.5, "Co–O": 1.99}, "neighbours": {"N1": "3 C (1 at 1.35, 1 at 1.37 and 1 at 1.46 Å)", "N2": "2 C at 1.33 and 1.38 Å (106° apart) and 1 Co at 2.15 Å", "H1, H2, H5, H8 and H13": "1 C at 1.07 to 1.09 Å", "H3": "1 O at 0.96 Å, with 1 O to the side at 2.23 Å (O–H···O 108°)", "H4, H6, H7 and H10": "1 O at 0.98 to 1.01 Å, facing 1 O at 1.58 to 1.74 Å (O–H···O 153 to 174°)", "H9 and H12": "1 O at 0.98 Å, facing 1 O at 1.76 to 1.81 Å (O–H···O 161 to 168°)", "H11": "1 O at 0.97 Å, facing 1 N at 2.07 Å (O–H···N 152°)", "Co1": "6 O (2 at 1.99, 2 at 2.15 and 2 at 2.17 Å) [CoO₆ octahedron]", "Co2": "5 O at 2.05 to 2.16 Å and 1 N at 2.15 Å [CoO₅N octahedron, angles 82 to 99°]", "C1": "2 H at 1.09 Å (109° apart), 1 N at 1.46 Å and 1 C at 1.53 Å (N–C–C 114°)", "C2": "1 O at 1.43 Å, 1 C at 1.53 Å (O–C–C 108°) and 2 P at 1.84 and 1.86 Å", "C3": "1 H at 1.08 Å and 2 N at 1.33 and 1.35 Å (N–C–N 111°)", "C4 and C5": "1 H at 1.07 to 1.08 Å, 1 C at 1.36 Å and 1 N at 1.37 to 1.38 Å (C–C–N 106 to 109°)", "P1 and P2": "3 O at 1.50 to 1.59 Å and 1 C at 1.84 to 1.86 Å", "O1, O2, O4 and O9": "1 P at 1.50 to 1.53 Å and 1 Co at 1.99 to 2.10 Å (P–O–Co 136 to 147°)", "O3": "2 H at 0.96 and 0.98 Å (110° apart)", "O5 and O6": "2 H at 0.98 to 0.99 Å (106 to 110° apart) and 1 Co at 2.15 to 2.17 Å", "O7": "1 P at 1.52 Å and 2 Co at 2.15 and 2.16 Å", "O8": "1 H at 1.01 Å and 1 C at 1.43 Å", "O10": "1 H at 0.97 Å and 1 P at 1.59 Å"}, "shortest_distances_of_other_pairs_Å": {"Co–Co": 3.26}, "lowest_mixture_of_other_formulas": [{"formula": "(NH4)2HPO4", "space_group": "P2_1/c", "share_of_atoms": 0.478, "formation_energy_eV_per_atom": -1.111, "structure_is_from": "the Materials Project"}, {"formula": "Co3(PO4)2·4H2O", "space_group": "P2_1/c", "share_of_atoms": 0.373, "formation_energy_eV_per_atom": -1.589, "structure_is_by_analogy": true}, {"formula": "C", "share_of_atoms": 0.149}], "energy_above_that_mixture_meV_per_atom": 175}, "structure": {"cell": {"a": 5.069, "b": 9.476, "c": 12.36, "alpha": 87.48, "beta": 87.8, "gamma": 77.99}, "sites": [["N", "2i", 0.1774, 0.5159, 0.7348], ["N", "2i", 0.3504, 0.3048, 0.666], ["H", "2i", 0.0307, 0.571, 0.3851], ["H", "2i", 0.0411, 0.3297, 0.1641], ["H", "2i", 0.1619, 0.5196, 0.0462], ["H", "2i", 0.1223, 0.2384, 0.914], ["H", "2i", 0.1861, 0.3421, 0.2912], ["H", "2i", 0.2334, 0.6725, 0.0141], ["H", "2i", 0.1964, 0.1156, 0.8295], ["H", "2i", 0.2862, 0.7395, 0.2441], ["H", "2i", 0.5079, 0.8523, 0.015], ["H", "2i", 0.4636, 0.8549, 0.7291], ["H", "2i", 0.534, 0.638, 0.4892], ["H", "2i", 0.3912, 0.821, 0.9012], ["H", "2i", 0.4926, 0.5285, 0.8411], ["Co", "1a", 0, 0, 0], ["Co", "2i", 0.3438, 0.1023, 0.595], ["C", "2i", -0.0016, 0.3431, 0.2508], ["C", "2i", 0.124, 0.7843, 0.7064], ["C", "2i", 0.1429, 0.4167, 0.665], ["C", "2i", 0.42, 0.465, 0.7835], ["C", "2i", 0.5257, 0.3346, 0.7403], ["P", "2i", 0.105, 0.0445, 0.2535], ["P", "2i", 0.1871, 0.7811, 0.5591], ["O", "2i", 0.0534, 0.0727, 0.7153], ["O", "2i", 0.072, 0.2264, 0.4928], ["O", "2i", 0.0881, 0.6186, 0.0258], ["O", "2i", 0.15, 0.0635, 0.1318], ["O", "2i", 0.2164, 0.1376, 0.9062], ["O", "2i", 0.3535, 0.8279, 0.9796], ["O", "2i", 0.3267, 0.9026, 0.5222], ["O", "2i", 0.3706, 0.7781, 0.7611], ["O", "2i", 0.3705, 0.0277, 0.3107], ["O", "2i", 0.3985, 0.6323, 0.5464]], "relaxed_in": "r²SCAN+U+rVV10 (U = 2.3 eV on Co)", "before_relaxation": {"source": "a measured one from the Crystallography Open Database", "space_group": "P-1", "cell": {"a": 5.07, "b": 9.608, "c": 12.533, "alpha": 89.12, "beta": 85.51, "gamma": 76.86}, "sites": [["N", "2i", 0.1671, 0.5278, 0.7295], ["N", "2i", 0.3285, 0.3093, 0.6678], ["H", "2i", 0.019, 0.5659, 0.3754], ["H", "2i", 0.0643, 0.3156, 0.1784], ["H", "2i", 0.1186, 0.5663, 0.1202], ["H", "2i", 0.1415, 0.1944, 0.9106], ["H", "2i", 0.1799, 0.3281, 0.2891], ["H", "2i", 0.243, 0.5723, 0.018], ["H", "2i", 0.2614, 0.1056, 0.8377], ["H", "2i", 0.3412, 0.7203, 0.2425], ["H", "2i", 0.3919, 0.8218, 0.0288], ["H", "2i", 0.4259, 0.8496, 0.733], ["H", "2i", 0.4458, 0.6241, 0.4796], ["H", "2i", 0.4676, 0.8235, 0.9325], ["H", "2i", 0.4817, 0.5223, 0.8269], ["Co", "1a", 0, 0, 0], ["Co", "2i", 0.3338, 0.1063, 0.5965], ["C", "2i", 0.0148, 0.3301, 0.2544], ["C", "2i", 0.1058, 0.7943, 0.7028], ["C", "2i", 0.1291, 0.4252, 0.6656], ["C", "2i", 0.4038, 0.4754, 0.7778], ["C", "2i", 0.4997, 0.3414, 0.7389], ["P", "2i", 0.1226, 0.0326, 0.2532], ["P", "2i", 0.1838, 0.7865, 0.5572], ["O", "2i", 0.0381, 0.0789, 0.7167], ["O", "2i", 0.0686, 0.2199, 0.4941], ["O", "2i", 0.0943, 0.596, 0.0567], ["O", "2i", 0.1758, 0.0438, 0.1325], ["O", "2i", 0.2513, 0.1131, 0.9054], ["O", "2i", 0.3251, 0.8138, 0.9697], ["O", "2i", 0.3277, 0.9033, 0.5236], ["O", "2i", 0.3538, 0.7853, 0.7549], ["O", "2i", 0.3857, 0.0151, 0.3063], ["O", "2i", 0.3967, 0.6381, 0.5432]]}}, "measured": ["The calculation began from the structure of COD 4324616 (Inorganic Chemistry, 2011, doi:10.1021/ic1019668)."], "notes_on_the_results": {"notes": ["DFT reaches this structure both by itself and after a learned potential has taken the relaxation's first steps. No distortion of lower symmetry was looked for, except any that an order of spins or orbitals brings, so the crystal may be unstable against one.", "The crystal's relaxation moved far from the starting structure.", "Through its 6 O, Co1 shares corners with 2 P. Through its 1 N and 5 O, Co2 shares an edge with 1 Co, and corners with 5 P. Through its 3 O, each P shares corners with 3 Co. That count leaves out C.", "The formation energy is relative to N₂ molecules, H₂ molecules, Co's fitted energy, graphite, black P (measured enthalpies usually start from red P or else from white P, which lies higher) and O₂'s fitted energy.", "The magnetic order is undecided, since the lowest states are too close to rank with confidence.", "Occupations of the d shells' natural orbitals, out of 1 for each spin, with U = 2.3 eV on Co: Co1, majority 1.00 × 4, 0.99 and minority 1.00 × 2, 0.12, 0.08, 0.03; Co2, majority 1.00 × 3, 0.99 × 2 and minority 0.99 × 2, 0.11, 0.09, 0.03.", "The electrons with a U may settle in several states, and this is the lowest that a search found in this cell.", "The band gap is direct, at a point near k = (0.33, 0.5, 0.25). Both edges of the gap belong to the majority spin. The valence bands are as high at the zone-boundary point k = (0.5, 0.5, 0.5), to within 0.01 eV. The conduction bands are as low at the zone-boundary point k = (0.5, 0, 0.5), to within 0.01 eV. Here k is in the reciprocal axes of the conventional cell."]}, "run_times": {"relaxation_and_ground_state": ["The learned potential PET-OMat, first guess at the structure, which DFT may not use (67 atoms): 28 s on 4 vCPUs (Intel Xeon).", "r²SCAN+U+rVV10 single point, 29 runs: from 15 s (67 atoms, 16 k-points, light settings) to 39 s (134 atoms, 8 k-points, spin-polarised, light settings) on 16 vCPUs, summing to 14 min.", "r²SCAN+U+rVV10 search for the lowest filling of the orbitals, 3 runs (67 atoms, 6 k-points, spin-polarised, light settings): 42 s to 6.1 min each on 16 vCPUs (AMD EPYC), summing to 13 min.", "r²SCAN+U+rVV10 relaxation, 6 runs (spin-polarised): from 80 s (67 atoms, 80 k-points, 2 steps) to 2.4 min (67 atoms, 12 k-points, 22 steps) on 16 vCPUs (AMD EPYC), summing to 11 min.", "r²SCAN+U+rVV10 single point with band energies, 2 runs (67 atoms, 80 k-points, spin-polarised): 90 s (bands at 45 k-points) and 1.7 min (bands at 76 k-points) on 16 vCPUs (AMD EPYC).", "Together these used 11 vCPU-hours."]}}